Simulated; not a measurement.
{"series": "exchange with a surface group, as the crystal changes (reaction: SnCl₄(g) + H* → SnCl₃* + HCl(g); face: (110); cover of the other sites: H)", "what_changes": "the crystal", "about": "These values are gathered from the members' own records, and the series may have further members that aren't given here. A pair of members is compared in the methods that have both. The methods disagree on it if two put it in opposite orders, each by more than any stated margin, and it's otherwise too close to tell if one is within that margin. Signs are counted likewise. A percentage is null where the mean size is within the margin. Agreement between methods doesn't show that they're right.", "quantities": [{"quantity": "the barrier from the lowest earlier minimum on the surface to the saddle, in eV", "methods_and_checks": ["Plane-wave PAW DFT on slabs in the DFT code, with no zero-point terms. A learned potential proposed the structures, r²SCAN+rVV10 converged them, and any other method is a single point on those. This sort of step hasn't been checked against measurements. Where 17 of our saddles' energies from the gas were set against experiments, mostly for small molecules on silicon and metals, r²SCAN+rVV10 was off by 0.38 eV on average (70% of their mean size), and too low in 16. On the same structures the error was 0.30 eV (55%) in rev-vdW-DF2, 0.28 eV (51%) in RPBE. RPBE has no dispersion term, so can put a state that dispersion binds, as it does a large adsorbed molecule, far too high. The methods' agreement is therefore also counted without it. A value “on a cluster” is a hybrid's on the slab, corrected to the named method on a cluster that is cut from it, and so isn't independent of that hybrid's."], "members": [{"member": "Ge, at a surface Ge atom", "r²SCAN+rVV10": 1.49, "HSE06-D3(BJ)": 1.54, "rev-vdW-DF2": 1.36, "RPBE": 1.86, "ωB97M-V on a cluster": 1.89}, {"member": "Si, at a surface Si atom", "r²SCAN+rVV10": 1.81, "CCSD(T) on a cluster": 2.19, "HSE06-D3(BJ)": 1.84, "rev-vdW-DF2": 1.69, "RPBE": 2.22, "ωB97M-V on a cluster": 2.2}], "agreement": {"margin": 0.03, "all methods but RPBE and ωB97M-V on a cluster and CCSD(T) on a cluster": {"on_each_member's_sign": {"agree": 2, "disagree": 0}, "on_each_pair's_order": {"agree": 1, "disagree": 0}}, "all methods": {"on_each_member's_sign": {"agree": 2, "disagree": 0}, "on_each_pair's_order": {"agree": 1, "disagree": 0}}, "HSE06-D3(BJ) against r²SCAN+rVV10": {"on_each_member's_sign": {"agree": 2, "disagree": 0}, "on_each_pair's_order": {"agree": 1, "disagree": 0}, "mean_difference": 0.04, "mean_absolute_difference_as_percent_of_the_mean_size": 2.4, "mean_absolute_difference_in_changes_between_members_as_percent_of_their_mean_size": 6.3}, "rev-vdW-DF2 against r²SCAN+rVV10": {"on_each_member's_sign": {"agree": 2, "disagree": 0}, "on_each_pair's_order": {"agree": 1, "disagree": 0}, "mean_difference": -0.125, "mean_absolute_difference_as_percent_of_the_mean_size": 7.6, "mean_absolute_difference_in_changes_between_members_as_percent_of_their_mean_size": 3.1}, "RPBE against r²SCAN+rVV10": {"on_each_member's_sign": {"agree": 2, "disagree": 0}, "on_each_pair's_order": {"agree": 1, "disagree": 0}, "mean_difference": 0.39, "mean_absolute_difference_as_percent_of_the_mean_size": 23.6, "mean_absolute_difference_in_changes_between_members_as_percent_of_their_mean_size": 12.5}, "ωB97M-V on a cluster against r²SCAN+rVV10": {"on_each_member's_sign": {"agree": 2, "disagree": 0}, "on_each_pair's_order": {"agree": 1, "disagree": 0}, "mean_difference": 0.395, "mean_absolute_difference_as_percent_of_the_mean_size": 23.9, "mean_absolute_difference_in_changes_between_members_as_percent_of_their_mean_size": 3.1}}}, {"quantity": "the largest rise on the whole way from the reactants to the products, any desorption included, in eV", "methods_and_checks": ["Plane-wave PAW DFT on slabs in the DFT code, with no zero-point terms. A learned potential proposed the structures, r²SCAN+rVV10 converged them, and any other method is a single point on those. This sort of step hasn't been checked against measurements. Where 17 of our saddles' energies from the gas were set against experiments, mostly for small molecules on silicon and metals, r²SCAN+rVV10 was off by 0.38 eV on average (70% of their mean size), and too low in 16. On the same structures the error was 0.30 eV (55%) in rev-vdW-DF2, 0.28 eV (51%) in RPBE. RPBE has no dispersion term, so can put a state that dispersion binds, as it does a large adsorbed molecule, far too high. The methods' agreement is therefore also counted without it. A value “on a cluster” is a hybrid's on the slab, corrected to the named method on a cluster that is cut from it, and so isn't independent of that hybrid's."], "members": [{"member": "Ge, at a surface Ge atom", "r²SCAN+rVV10": 1.49, "HSE06-D3(BJ)": 1.54, "rev-vdW-DF2": 1.36, "RPBE": 2.06, "ωB97M-V on a cluster": 1.89}, {"member": "Si, at a surface Si atom", "r²SCAN+rVV10": 1.81, "CCSD(T) on a cluster": 2.19, "HSE06-D3(BJ)": 1.84, "rev-vdW-DF2": 1.69, "RPBE": 2.41, "ωB97M-V on a cluster": 2.2}], "agreement": {"margin": 0.03, "all methods but RPBE and ωB97M-V on a cluster and CCSD(T) on a cluster": {"on_each_member's_sign": {"agree": 2, "disagree": 0}, "on_each_pair's_order": {"agree": 1, "disagree": 0}}, "all methods": {"on_each_member's_sign": {"agree": 2, "disagree": 0}, "on_each_pair's_order": {"agree": 1, "disagree": 0}}, "HSE06-D3(BJ) against r²SCAN+rVV10": {"on_each_member's_sign": {"agree": 2, "disagree": 0}, "on_each_pair's_order": {"agree": 1, "disagree": 0}, "mean_difference": 0.04, "mean_absolute_difference_as_percent_of_the_mean_size": 2.4, "mean_absolute_difference_in_changes_between_members_as_percent_of_their_mean_size": 6.3}, "rev-vdW-DF2 against r²SCAN+rVV10": {"on_each_member's_sign": {"agree": 2, "disagree": 0}, "on_each_pair's_order": {"agree": 1, "disagree": 0}, "mean_difference": -0.125, "mean_absolute_difference_as_percent_of_the_mean_size": 7.6, "mean_absolute_difference_in_changes_between_members_as_percent_of_their_mean_size": 3.1}, "RPBE against r²SCAN+rVV10": {"on_each_member's_sign": {"agree": 2, "disagree": 0}, "on_each_pair's_order": {"agree": 1, "disagree": 0}, "mean_difference": 0.585, "mean_absolute_difference_as_percent_of_the_mean_size": 35.5, "mean_absolute_difference_in_changes_between_members_as_percent_of_their_mean_size": 9.4}, "ωB97M-V on a cluster against r²SCAN+rVV10": {"on_each_member's_sign": {"agree": 2, "disagree": 0}, "on_each_pair's_order": {"agree": 1, "disagree": 0}, "mean_difference": 0.395, "mean_absolute_difference_as_percent_of_the_mean_size": 23.9, "mean_absolute_difference_in_changes_between_members_as_percent_of_their_mean_size": 3.1}}}, {"quantity": "the saddle's energy from the gas, in eV", "methods_and_checks": ["Plane-wave PAW DFT on slabs in the DFT code, with no zero-point terms. A learned potential proposed the structures, r²SCAN+rVV10 converged them, and any other method is a single point on those. This sort of step hasn't been checked against measurements. Where 17 of our saddles' energies from the gas were set against experiments, mostly for small molecules on silicon and metals, r²SCAN+rVV10 was off by 0.38 eV on average (70% of their mean size), and too low in 16. On the same structures the error was 0.30 eV (55%) in rev-vdW-DF2, 0.28 eV (51%) in RPBE. RPBE has no dispersion term, so can put a state that dispersion binds, as it does a large adsorbed molecule, far too high. The methods' agreement is therefore also counted without it. A value “on a cluster” is a hybrid's on the slab, corrected to the named method on a cluster that is cut from it, and so isn't independent of that hybrid's."], "members": [{"member": "Ge, at a surface Ge atom", "r²SCAN+rVV10": 1.15, "HSE06-D3(BJ)": 1.05, "rev-vdW-DF2": 1.04, "RPBE": 2.06, "ωB97M-V on a cluster": 1.43}, {"member": "Si, at a surface Si atom", "r²SCAN+rVV10": 1.49, "CCSD(T) on a cluster": 1.77, "HSE06-D3(BJ)": 1.36, "rev-vdW-DF2": 1.36, "RPBE": 2.41, "ωB97M-V on a cluster": 1.76}], "agreement": {"margin": 0.03, "all methods but RPBE and ωB97M-V on a cluster and CCSD(T) on a cluster": {"on_each_member's_sign": {"agree": 2, "disagree": 0}, "on_each_pair's_order": {"agree": 1, "disagree": 0}}, "all methods": {"on_each_member's_sign": {"agree": 2, "disagree": 0}, "on_each_pair's_order": {"agree": 1, "disagree": 0}}, "HSE06-D3(BJ) against r²SCAN+rVV10": {"on_each_member's_sign": {"agree": 2, "disagree": 0}, "on_each_pair's_order": {"agree": 1, "disagree": 0}, "mean_difference": -0.115, "mean_absolute_difference_as_percent_of_the_mean_size": 8.7, "mean_absolute_difference_in_changes_between_members_as_percent_of_their_mean_size": 8.8}, "rev-vdW-DF2 against r²SCAN+rVV10": {"on_each_member's_sign": {"agree": 2, "disagree": 0}, "on_each_pair's_order": {"agree": 1, "disagree": 0}, "mean_difference": -0.12, "mean_absolute_difference_as_percent_of_the_mean_size": 9.1, "mean_absolute_difference_in_changes_between_members_as_percent_of_their_mean_size": 5.9}, "RPBE against r²SCAN+rVV10": {"on_each_member's_sign": {"agree": 2, "disagree": 0}, "on_each_pair's_order": {"agree": 1, "disagree": 0}, "mean_difference": 0.915, "mean_absolute_difference_as_percent_of_the_mean_size": 69.3, "mean_absolute_difference_in_changes_between_members_as_percent_of_their_mean_size": 2.9}, "ωB97M-V on a cluster against r²SCAN+rVV10": {"on_each_member's_sign": {"agree": 2, "disagree": 0}, "on_each_pair's_order": {"agree": 1, "disagree": 0}, "mean_difference": 0.275, "mean_absolute_difference_as_percent_of_the_mean_size": 20.8, "mean_absolute_difference_in_changes_between_members_as_percent_of_their_mean_size": 2.9}}}, {"quantity": "the adsorption energy, in eV", "methods_and_checks": ["Plane-wave PAW DFT on slabs in the DFT code, with no zero-point terms. A learned potential proposed the structures, r²SCAN+rVV10 converged them, and any other method is a single point on those. This sort of step hasn't been checked against measurements. Where 17 of our saddles' energies from the gas were set against experiments, mostly for small molecules on silicon and metals, r²SCAN+rVV10 was off by 0.38 eV on average (70% of their mean size), and too low in 16. On the same structures the error was 0.30 eV (55%) in rev-vdW-DF2, 0.28 eV (51%) in RPBE. RPBE has no dispersion term, so can put a state that dispersion binds, as it does a large adsorbed molecule, far too high. The methods' agreement is therefore also counted without it. A value “on a cluster” is a hybrid's on the slab, corrected to the named method on a cluster that is cut from it, and so isn't independent of that hybrid's."], "members": [{"member": "Ge, at a surface Ge atom", "r²SCAN+rVV10": -0.34, "HSE06-D3(BJ)": -0.5, "rev-vdW-DF2": -0.32, "RPBE": 0.2, "ωB97M-V on a cluster": -0.46}, {"member": "Si, at a surface Si atom", "r²SCAN+rVV10": -0.33, "CCSD(T) on a cluster": -0.42, "HSE06-D3(BJ)": -0.48, "rev-vdW-DF2": -0.33, "RPBE": 0.19, "ωB97M-V on a cluster": -0.44}], "agreement": {"margin": 0.03, "all methods but RPBE and ωB97M-V on a cluster and CCSD(T) on a cluster": {"on_each_member's_sign": {"agree": 2, "disagree": 0}, "on_each_pair's_order": {"agree": 0, "disagree": 0, "too_close_to_tell": 1}}, "all methods": {"on_each_member's_sign": {"agree": 0, "disagree": 2}, "on_each_pair's_order": {"agree": 0, "disagree": 0, "too_close_to_tell": 1}}, "HSE06-D3(BJ) against r²SCAN+rVV10": {"on_each_member's_sign": {"agree": 2, "disagree": 0}, "on_each_pair's_order": {"agree": 0, "disagree": 0, "too_close_to_tell": 1}, "mean_difference": -0.155, "mean_absolute_difference_as_percent_of_the_mean_size": 46.3, "mean_absolute_difference_in_changes_between_members_as_percent_of_their_mean_size": null}, "rev-vdW-DF2 against r²SCAN+rVV10": {"on_each_member's_sign": {"agree": 2, "disagree": 0}, "on_each_pair's_order": {"agree": 0, "disagree": 0, "too_close_to_tell": 1}, "mean_difference": 0.01, "mean_absolute_difference_as_percent_of_the_mean_size": 3.0, "mean_absolute_difference_in_changes_between_members_as_percent_of_their_mean_size": null}, "RPBE against r²SCAN+rVV10": {"on_each_member's_sign": {"agree": 0, "disagree": 2}, "on_each_pair's_order": {"agree": 0, "disagree": 0, "too_close_to_tell": 1}, "mean_difference": 0.53, "mean_absolute_difference_as_percent_of_the_mean_size": 158.2, "mean_absolute_difference_in_changes_between_members_as_percent_of_their_mean_size": null}, "ωB97M-V on a cluster against r²SCAN+rVV10": {"on_each_member's_sign": {"agree": 2, "disagree": 0}, "on_each_pair's_order": {"agree": 0, "disagree": 0, "too_close_to_tell": 1}, "mean_difference": -0.115, "mean_absolute_difference_as_percent_of_the_mean_size": 34.3, "mean_absolute_difference_in_changes_between_members_as_percent_of_their_mean_size": null}}}, {"quantity": "the reaction energy, in eV", "methods_and_checks": ["Plane-wave PAW DFT on slabs in the DFT code, with no zero-point terms. A learned potential proposed the structures, r²SCAN+rVV10 converged them, and any other method is a single point on those. This sort of step hasn't been checked against measurements. Where 17 of our saddles' energies from the gas were set against experiments, mostly for small molecules on silicon and metals, r²SCAN+rVV10 was off by 0.38 eV on average (70% of their mean size), and too low in 16. On the same structures the error was 0.30 eV (55%) in rev-vdW-DF2, 0.28 eV (51%) in RPBE. RPBE has no dispersion term, so can put a state that dispersion binds, as it does a large adsorbed molecule, far too high. The methods' agreement is therefore also counted without it. A value “on a cluster” is a hybrid's on the slab, corrected to the named method on a cluster that is cut from it, and so isn't independent of that hybrid's."], "members": [{"member": "Ge, at a surface Ge atom", "r²SCAN+rVV10": -0.37, "HSE06-D3(BJ)": -0.63, "rev-vdW-DF2": -0.46, "RPBE": 0.11}, {"member": "Si, at a surface Si atom", "r²SCAN+rVV10": -0.11, "HSE06-D3(BJ)": -0.39, "rev-vdW-DF2": -0.2, "RPBE": 0.41}], "agreement": {"margin": 0.03, "all methods but RPBE": {"on_each_member's_sign": {"agree": 2, "disagree": 0}, "on_each_pair's_order": {"agree": 1, "disagree": 0}}, "all methods": {"on_each_member's_sign": {"agree": 0, "disagree": 2}, "on_each_pair's_order": {"agree": 1, "disagree": 0}}, "HSE06-D3(BJ) against r²SCAN+rVV10": {"on_each_member's_sign": {"agree": 2, "disagree": 0}, "on_each_pair's_order": {"agree": 1, "disagree": 0}, "mean_difference": -0.27, "mean_absolute_difference_as_percent_of_the_mean_size": 112.5, "mean_absolute_difference_in_changes_between_members_as_percent_of_their_mean_size": 7.7}, "rev-vdW-DF2 against r²SCAN+rVV10": {"on_each_member's_sign": {"agree": 2, "disagree": 0}, "on_each_pair's_order": {"agree": 1, "disagree": 0}, "mean_difference": -0.09, "mean_absolute_difference_as_percent_of_the_mean_size": 37.5, "mean_absolute_difference_in_changes_between_members_as_percent_of_their_mean_size": 0.0}, "RPBE against r²SCAN+rVV10": {"on_each_member's_sign": {"agree": 0, "disagree": 2}, "on_each_pair's_order": {"agree": 1, "disagree": 0}, "mean_difference": 0.5, "mean_absolute_difference_as_percent_of_the_mean_size": 208.3, "mean_absolute_difference_in_changes_between_members_as_percent_of_their_mean_size": 15.4}}}]}